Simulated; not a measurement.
{"formula": "Cm(SO4)(OH)", "space_group": "P2_1/c", "property": "relaxed structure and formation energy", "method": {"name": "r²SCAN", "program": "dft", "known_error": "On compounds of Pa to Cm in our tests, with or without rVV10, it missed over 50 measured formation enthalpies by 0.07 to 0.08 eV per atom and 147 volumes by 2.2% on average."}, "notes": ["DFT took every step of the relaxation. No distortion of lower symmetry was looked for, except any that an order of spins or orbitals brings, so the crystal may be unstable against one.", "The values with spin–orbit coupling rest on a further run, with no atom moved and the spins started along c. All the others leave it out. With Pa to Cm we haven't tested the coupling's effect on the formation energy against measurement, and it can differ much between functionals and between programs.", "The hull is built from a list of measured and predicted phases of these elements, in the same method. Most of those were relaxed by a learned potential and then loosely by DFT, which in a few left the potential's cell as it was.", "In our tests the cohesive energies of Th to Cm missed by up to 1 eV per atom.", "The density takes Cm's mass number as 247.", "A label such as O1 counts that element's sites, in the structure's order.", "Our list of phases has no other structure of this formula, so none was compared.", "Nearly all the compounds of Cm from which the hull is built are copies of like elements' compounds, so a missing competing phase is likelier than usual.", "Curium has no stable isotope, so this crystal is radioactive.", "The gap in r²SCAN is typically 20 to 30% too narrow, by our tests.", "With spin–orbit coupling a gap in r²SCAN is usually too narrow, so it needn't be nearer the real one than the gap without.", "r²SCAN can choose the wrong magnetic order, or give one to a crystal that really has none."], "structure": {"cell": {"a": 4.467, "b": 12.422, "c": 7.035, "beta": 111.15}, "sites": [["Cm", "4e", 0.1636, 0.0634, 0.3015], ["H", "4e", 0.21, 0.6545, 0.9757], ["S", "4e", 0.4073, 0.1463, 0.8886], ["O", "4e", 0.1987, 0.0686, 0.9497], ["O", "4e", 0.2347, 0.5847, 0.0418], ["O", "4e", 0.2288, 0.2531, 0.3218], ["O", "4e", 0.2989, 0.6661, 0.4366], ["O", "4e", 0.4751, 0.0976, 0.7169]], "relaxed_in": "r²SCAN", "before_relaxation": {"source": "a guess, made by putting other elements into another crystal's structure, with its cell estimated from like compounds, by learned potentials and a fit to DFT's volumes", "space_group": "P2_1/c", "cell": {"a": 4.432, "b": 12.302, "c": 7.032, "beta": 110.67}, "sites": [["Cm", "4e", 0.1618, 0.0609, 0.2998], ["H", "4e", 0.2241, 0.6522, 0.9794], ["S", "4e", 0.4188, 0.1475, 0.8973], ["O", "4e", 0.1986, 0.0701, 0.9519], ["O", "4e", 0.2343, 0.5804, 0.04], ["O", "4e", 0.2525, 0.2486, 0.3347], ["O", "4e", 0.29, 0.6637, 0.4241], ["O", "4e", 0.4925, 0.0991, 0.7272]]}}, "values": {"formation_energy_eV_per_atom": -2.202, "energy_above_hull_meV_per_atom": 0, "cohesive_energy_eV_per_atom": 5.11, "band_gap_eV": 4.61, "gap_is_direct": false, "least_direct_gap_eV": 4.64, "density_g_per_cm3": 6.57, "volume_Å3_per_atom": 11.38, "magnetic_order": "antiferromagnetic", "kind_of_order_is_decided_in_this_method": true, "net_moment_μB_per_formula_unit": 0.0, "formation_energy_with_spin_orbit_eV_per_atom": -2.189, "band_gap_with_spin_orbit_eV": 3.88, "dimensions_of_bonding": 3, "is_polar": false, "nearest_neighbours_Å": {"H–O": 0.97, "S–O": 1.46, "Cm–O": 2.37}, "neighbours": {"Cm": "9 O at 2.37 to 2.78 Å", "H": "1 O at 0.97 Å, facing 1 O at 2.30 Å (O–H···O 158°)", "S": "4 O at 1.46 to 1.51 Å", "O1 and O5": "1 S at 1.48 to 1.51 Å and 2 Cm at 2.52 to 2.78 Å", "O2": "1 H at 0.97 Å and 3 Cm (1 at 2.42, 1 at 2.44 and 1 at 2.52 Å)", "O3 and O4": "1 S at 1.46 to 1.47 Å and 1 Cm at 2.37 to 2.49 Å"}, "shortest_distances_of_other_pairs_Å": {"Cm–Cm": 3.64}, "lowest_mixture_of_other_formulas": [{"formula": "Cm2(SO4)3", "space_group": "C2/c", "share_of_atoms": 0.398, "formation_energy_eV_per_atom": -2.234, "structure_is_by_analogy": true}, {"formula": "Cm2(SO4)3·8H2O", "space_group": "C2/c", "share_of_atoms": 0.32, "formation_energy_eV_per_atom": -1.554, "structure_is_by_analogy": true}, {"formula": "Cm2O2(SO4)", "space_group": "C2/c", "share_of_atoms": 0.281, "formation_energy_eV_per_atom": -2.807, "structure_is_by_analogy": true}], "energy_above_that_mixture_meV_per_atom": -24}, "notes_on_the_results": {"notes": ["Through its 9 O, Cm shares a face with 1 Cm, edges with 2 Cm, and corners with 2 Cm and 6 S. Through its 4 O, S shares corners with 6 Cm.", "The formation energy is relative to antiferromagnetic distorted double hcp Cm, H₂ molecules, orthorhombic S₈ and O₂ molecules.", "The relaxed crystal is itself among the listed phases, one built by analogy with a form of GdHSO₅.", "The band gap is indirect, from the zone-boundary point k = (0.5, 0, 0) to the zone-boundary point k = (0, 0, 0.5). The least direct gap lies at the zone-boundary point k = (0.5, 0, 0). Here k is in the reciprocal axes of the conventional cell."]}, "run_times": {"relaxation_and_ground_state": ["r²SCAN single point, 19 runs (spin-polarised): from 14 s (64 atoms, 12 k-points, light settings) to 3.1 min (32 atoms, 96 k-points) on 16 vCPUs, summing to 14 min.", "r²SCAN relaxation (32 atoms, 24 k-points, spin-polarised, 12 steps): 2.9 min on 16 vCPUs (Intel Xeon).", "r²SCAN single point with band energies, 4 runs (32 atoms, spin-polarised): from 49 s (24 k-points, bands at 13 k-points) to 3.5 min (96 k-points, bands at 92 k-points) on 16 vCPUs, summing to 8.3 min.", "r²SCAN+SOC single point with band energies, 2 runs (32 atoms, 24 k-points): 2.6 min (bands at 13 k-points) and 52 min (with a search for the band edges over many further k-points) on 16 vCPUs.", "Together these used 21 vCPU-hours."]}}